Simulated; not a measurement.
{"formula": "YScCu4", "space_group": "F-43m", "property": "electric field gradients and quadrupole couplings", "method": {"name": "r²SCAN", "program": "dft", "known_error": "In our tests on 74 crystals, 83 quadrupole couplings of various elements lay typically 10% from the measured ones, and within 25% four times in five, though small ones can be far off."}, "notes": ["The gradients are for atoms at rest. Vzz is the tensor's principal value of largest size. A coupling is the size of eQVzz/h, for the isotope's tabulated quadrupole moment Q (Stone, IAEA, INDC(NDS)-0833, 2021)."], "structure": {"cell": {"a": 7.239}, "sites": [["Y", "4a", 0, 0, 0], ["Sc", "4c", 0.25, 0.25, 0.25], ["Cu", "16e", 0.6241, 0.6241, 0.6241]], "relaxed_in": "r²SCAN", "starting_structure": "a calculated one from the Alexandria database"}, "values": {"sites": {"Y": {"Vzz_1e21_V_per_m2": 0.0}, "Sc": {"Vzz_1e21_V_per_m2": 0.0}, "Cu": {"Vzz_1e21_V_per_m2": -2.77, "asymmetry": 0.0, "Vzz_axis": "along ⟨111⟩", "isotope": "63Cu", "quadrupole_coupling_size_MHz": 14.7, "highest_NQR_line_MHz": 7.36}}}, "ground_state": {"method": "r²SCAN", "program": "dft", "energy_above_hull_meV_per_atom": 77, "magnetic_order": "none"}, "notes_on_the_results": {"notes": ["Among the atoms of Cu, Vzz lies along 4 different directions.", "By Löwdin's projections, Cu's d orbitals hold 9.72 electrons, and dxy + dx²−y² − (dxz + dyz)/2 − dz² is −0.03, with z along the axis of Vzz. These counts move charge from anions to cations, so they compare only between sites with like neighbours, and to about 0.03 electron. A positive imbalance makes Vzz more positive, but uneven p orbitals, which aren't counted, often outweigh it."]}, "run_times": {"this_property": ["r²SCAN single point with electric field gradients, 2 runs (6 atoms): 9 s (2,000 k-points) and 31 s (16×16×16 k-mesh) on 4 vCPUs.", "r²SCAN single point (6 atoms, 1,024 k-points): 7 s on 4 vCPUs (AMD EPYC).", "Together these used 3.1 vCPU-minutes."]}}